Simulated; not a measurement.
{"formula": "V3Pd", "space_group": "Pm-3n", "property": "magnetic ground state among collinear orders", "method": {"name": "r²SCAN", "program": "dft", "known_error": "On metals of V to Ni other than oxides and halides in our tests, it told rightly whether a magnet has a net moment or is an antiferromagnet in 82 of 96, made strong magnets' net moments 14% too large on average, and gave moments to 13 of 22 that have no magnetic order."}, "notes": ["The moments are spins alone, and a site's is that within a sphere whose radius is about 0.4 of its atom's shortest bond.", "r²SCAN can give a metal moments that are too large, or that the real one lacks, and can choose the wrong order."], "caution": "Some of these results are doubtful; see the notes after them.", "structure": {"cell": {"a": 4.799}, "sites": [["V", "6c", 0.25, 0, 0.5], ["Pd", "2a", 0, 0, 0]], "relaxed_in": "r²SCAN", "starting_structure": "a measured one from the Crystallography Open Database"}, "values": {"magnetic_order": "antiferromagnetic", "kind_of_order_is_decided_in_this_method": true, "net_moment_μB_per_formula_unit": 0.0, "site_moments_μB": {"V": [0.91, -0.91, 0.0]}, "list_of_orders": [{"order": "the ground state's order (spins opposed in all of the V–V pairs at 2.39 Å, half at 2.93 Å and none at 4.78 Å)", "energy_meV_per_magnetic_atom": -33}, {"order": "spins opposed in all of the V–V pairs at 2.39 Å and none at 4.78 Å (1.0 μB on only 1/3 of the V)", "energy_meV_per_magnetic_atom": -26}, {"order": "spins opposed in all of the V–V pairs at 2.39 Å and 2/3 at 4.78 Å (0.9 μB on only 1/3 of the V)", "energy_meV_per_magnetic_atom": -10.2}, {"order": "parallel spins (0.2 μB on V)", "energy_meV_per_magnetic_atom": 0}]}, "ground_state": {"method": "r²SCAN", "program": "dft", "energy_above_hull_meV_per_atom": 4}, "notes_on_the_results": {"notes": ["By their coarse meshes of k-points, the list's energies can be several meV off.", "Learned potentials relaxed some other structures of this formula and put them higher, and DFT didn't calculate them, so one may still be lower.", "Spins are opposed in all of the V–V pairs at 2.40 Å and in half at 2.94 Å. The spins form alternating (110) layers, 1.7 Å apart.", "This is the lowest state found from 12 collinear starts. The list's distances and energies, per magnetic atom, are from rougher runs with fewer k-points, on the structure relaxed from parallel spins. With the two compared states relaxed and with the full k-points, this state lies 36 meV per magnetic atom below parallel spins. The list leaves out further states, from +2.4 up. The atoms that count as magnetic here are 2/3 of the V."]}}